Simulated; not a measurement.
{"formula": "NdMg2Ni9", "space_group": "R-3m", "property": "plasma frequency and Fermi velocity", "method": {"name": "r²SCAN", "program": "Our DFT code and BoltzTraP2 26.3.1", "known_error": "In our tests on 28 metals, its plasma frequencies missed the measured ones by 13% in the median and were mostly too high, most of all in the magnets Fe and FeSn, at 1.7 and 2.6 times the measured."}, "notes": ["BoltzTraP2 interpolated the bands from 1030 irreducible k-points. The sums over the Fermi surface are at 300 K, without spin–orbit coupling. The plasma frequency is Drude's, unscreened. All electrons are taken to have one mean free path λ, which isn't calculated. Correlations that make electrons heavier are left out.", "These are the figures of the magnetic order that is given, and can change much with that order.", "The remaining notes are on the crystal's structure and ground state.", "Nd is calculated as trivalent, with its 4f electrons held in the core, so their moment and levels are left out. Its PAW file is pslibrary's, regenerated with an added f projector that was set by agreement with VASP."], "caution": "The crystal's structure or ground state is in some doubt; see the notes after the results.", "structure": {"cell": {"a": 4.85, "c": 23.435}, "sites": [["Nd", "3a", 0, 0, 0], ["Mg", "6c", 0, 0, 0.1446], ["Ni", "3b", 0, 0, 0.5], ["Ni", "6c", 0, 0, 0.3337], ["Ni", "18h", 0.1653, 0.8347, 0.2485]], "relaxed_in": "r²SCAN", "starting_structure": "a calculated one from the Materials Project"}, "values": {"plasma_frequency_eV": 3.28, "rms_fermi_velocity_1e5_m_per_s": 2.85, "resistivity_times_mean_free_path_1e-16_ohm_m2": 14.9, "lowest_plasma_frequency_eV": 2.97, "highest_plasma_frequency_eV": 3.43, "resistivity_times_mean_free_path_along_best_axis_1e-16_ohm_m2": 13.9, "resistivity_times_mean_free_path_along_worst_axis_1e-16_ohm_m2": 17.3, "spin_polarisation_of_current_percent": 19}, "ground_state": {"method": "r²SCAN", "program": "our DFT code", "energy_above_hull_meV_per_atom": 2, "magnetic_order_without_4f_moments": "ferromagnetic"}, "notes_on_the_results": {"notes": ["The plasma frequency is 3.43 eV in the ab plane and 2.97 along c, with a root mean square of 3.28.", "The resistivity times λ is 13.9 × 10⁻¹⁶ Ω m² in the ab plane and 17.3 along c, with a harmonic mean of 14.9.", "The mean plasma frequency is 2.54 eV for the majority spin and 2.09 eV for the minority spin, which add in squares. In these sums the two spins have 0.16 and 0.52 states per eV and atom, with root-mean-square velocities of 4.56 and 2.07 × 10⁵ m/s. With one relaxation time, the current's spin polarisation is 19%, in favour of the majority spin.", "The remaining notes are on the crystal's structure and ground state.", "DFT often gives a metal weak moments, outside its 4f shells, that the real one lacks, so this one's may not be real."]}, "run_times": {"this_property": ["Our DFT code, r²SCAN single point with band energies, 9 runs (12 atoms, 784 k-points, spin-polarised): from 24 s (bands at 58 k-points) to 45 s (bands at 320 k-points) on 16 vCPUs (AMD EPYC), summing to 5.7 min.", "BoltzTraP2, band interpolation and Boltzmann transport, 4 runs (12 atoms, 22 bands): from 7 s (144 irreducible k-points) to 16 s (1,030 irreducible k-points) on 4 vCPUs (AMD EPYC), summing to 39 s.", "Together these used 94 vCPU-minutes."]}}